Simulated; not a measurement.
{"property": "core-level binding energies and their shifts (XPS)", "surface": "Si₀.₅Ge₀.₅(100)-(2×1), with one Cl on each dimer atom", "species": "RuO4 (ruthenium tetroxide), after a reaction on the surface. It is split into O2Ru (bonded to the surface's Ge and Si), O (bonded to the surface's Ge and Si) and O (bonded to the surface's Si). Within the adsorbate 2 Ru–O bonds opened. Within the slab 1 Si–Si and 2 Ge–Si bonds opened.", "structure_from": "r²SCAN+rVV10 in our DFT code relaxed it, after a search with a learned potential. That search was for the whole adsorbate and met this product on the way, so other products may lie lower, and the barrier to it wasn't calculated. In that functional it lies at -5.78 eV from the clean slab and the free adsorbate.", "series": ["Core levels of the products of the adsorption of compounds of Ru on Si₀.₅Ge₀.₅(100)-(2×1), with one Cl on each dimer atom, changing the ligands", "Core levels of the products of the adsorption of RuO4 on the Cl-ended (100) faces of Si and Ge, changing the share of Ge", "Core levels of the products of the adsorption of RuO4 on Si₀.₅Ge₀.₅(100), changing how the surface is ended"], "slab": "The slab was cut from the bulk crystal, with 7 atomic layers and an H-capped back. The lowest 2 layers and their H are held. Here its cell has 28 Si, 28 Ge, 16 H, 8 Cl, Ru and 4 O in all, on 1.22 nm², which makes 0.82 of the added species per nm². The alloy is one random arrangement, with each layer half Ge and every dimer Si–Ge, whereas Ge gathers at a real face.", "definition": "A binding energy is the energy that takes one electron out of that atom's core shell, with the other electrons relaxed and the nuclei held, as in the main line of an X-ray photoelectron spectrum (XPS). It counts from the clean face's vacuum level, with the substrate's own lines held where they are on the clean face, as spectra are aligned in practice. A measured spectrum counts from the sample's Fermi level, and so lies several eV lower, so it's the distances between the lines here, the substrate's included, that compare with one. A shift is this line less the other, so that a positive one is a higher binding energy. Its initial-state part is the change in the depth of the shell's Kohn–Sham level without a hole, and its final-state part is the rest, which is negative where the hole is better screened. Satellites, multiplets and vibrations are left out.", "method": "Plane-wave PAW DFT in VASP 6.6.1, in r²SCAN, HSE06 and PBEsol, all on that one structure, with a cutoff of 450 eV, real-space projectors, Gaussian smearing of 0.05 eV, a shifted 2×2 mesh, and the Coulomb kernel cut off across the vacuum. The PAW files are Si_GW, Ge_d, H, Cl_GW, Ru and O. Each energy is the difference of two self-consistent total energies, with and without the hole (ΔSCF). The hole is spherical and has no spin, and the rest of the core is frozen. The runs have no spin. The electron leaves the slab. Our own classical correction turns the thin slab, with a hole in every cell, into a thick solid with one hole. It treats the hole as a charge in a layered dielectric (after Komsa and Pasquarello, Phys. Rev. Lett. 110, 095505, 2013), whose permittivity is the slab's own answer to a field in r²SCAN. With a hole the bands' fillings are held, with few or no empty bands, so VASP's warnings of too few bands and of their order are expected. The energy is minimised until a step gains under 3 meV, or for at most 16 steps (twice, if those still gain over 30), in PBEsol from the ground state's orbitals, and then in each other functional from the last one's. That aims at the state which grows out of the ground state, though where the hole pulls an empty level down, electrons can drift into it. Ge's 3d shell is in the valence, so a hole in its 3p shell stands in for one in 3d. HSE06 took one point of that mesh, plus r²SCAN's change from there to the whole mesh. Charges are Bader's, from critic2, and count the hole's own. They're only a rough guide to a shift, since a hole makes its atom's basin swell, and the border between two atoms of one element moves easily. So a species' gain of Bader electrons overstates what the hole draws from the slab, most of all where its atom is bonded to the surface. A bond here is a distance within about 0.4 Å of the sum of two covalent radii.", "scale": "The calculation gives only differences, so each functional is made to match one measured line of each element, which no shift depends on: Ru 3d5/2 at 280 eV from the Fermi level in ruthenium (as given by the X-Ray Data Booklet), with HSE06 made to match r²SCAN on RuCp2 gas instead; O 1s at 539.9 eV in H2O gas (as given by Ozaki et al., 2016); Si 2p3/2 at 107.1 eV in SiH4 gas (our estimate from the 107.3 eV that Ozaki et al., 2016 give for Si 2p, which we take for the doublet's centre); Ge 3d5/2 at 36.85 eV in GeH4 gas (our estimate from the unresolved doublet's 36.9 eV in Perry and Jolly, 1973, on a later calibration). ", "known_errors": "Our lab check was on bare and ended faces of Si, Ge, diamond and SiC, small organic molecules on Si and Ge, and bare III–V faces. r²SCAN missed 31 measured shifts between two lines of one element in one sample by 0.12 eV on average, or 25% of their mean size (HSE06 by 0.12 eV and PBEsol by 0.14 eV), and by 0.6 at most, and had the right sign in 24 of the 25 of 0.2 eV or more. It missed 6 distances between lines of unlike elements by 0.17 eV on average, or 0.06% (HSE06 by 0.16 eV and PBEsol by 0.24 eV), and by 0.3 at most. In a change of those from one species or surface to another it missed by 0.23 eV, or 25% of the changes' mean size. That met our own marks. It had no case like this one, with such a species on this sort of substrate, so these values' errors may be larger. A transition metal's own line in a compound is less sure: r²SCAN missed 6 measured shifts of Ti, Cr, Fe and Co between gases by 0.45 eV on average, or 18% (HSE06 by 0.30 eV). The scale of Ru is set in a metallic crystal, and carries over to other materials less well. On such scales r²SCAN's binding energies of gases were off from measurements by -0.1 to +0.1 eV for Sn, -1.2 to -0.3 eV for Ti, -1.1 to -0.3 eV for Cr, +0.3 to +0.4 eV for Fe and +0.2 to +0.9 eV for Co (at most 0.3%), and no other element was tested. A distance between such a line and another element's has that error too, and shifts between like compounds should be surer. On the molecules by which we chose the PAW files, r²SCAN's shifts differed on average from those of all-electron PySCF, whose whole core relaxes, by 0.34 eV for Ru (5%; 3 molecules; 0.07 eV in the final-state part alone), 0.03 eV for O (2%; 8 molecules; 0.05 eV in the final-state part alone), 0.18 eV for Si (7%; 6 molecules; 0.11 eV in the final-state part alone) and 0.04 eV for Ge (1%; 5 molecules; 0.10 eV in the final-state part alone). In tests on a few insulators and semiconductors, a line moved by 0.03 eV on average and 0.16 at most with the holes twice as far apart, at the same coverage (21 holes, in PBEsol); by 0.03 eV on average and 0.10 at most with a thicker slab (9 holes, in PBEsol); by 0.01 eV on average and 0.08 at most with a finer k-mesh (15 holes, in PBEsol); by 0.03 eV on average and 0.13 at most with a cutoff of 600 eV and exact projectors (9 holes, in r²SCAN). Between our thin slabs of one compound, the distance of the substrate's own lines from each other varies by up to about 0.4 eV (0.7 in SrTiO₃). No shift of a surface species from a free molecule was checked against measurements, and such a one also has the error of the face's vacuum level. The lines are for this coverage, and include the field of the species in the other cells. In three PBEsol tests outside metals, a quarter of the coverage moved a line by 0.14 to 0.37 eV, or 14 to 27% of the species' change to the vacuum level. A line also depends on its structure: bonds 0.02 Å shorter moved one molecule's Hf 4f by 0.22 eV.", "not_calculated": "The lines of 1 further sort of atom in or beside the species.", "substrate": {"about": "Its own lines are of a hole on one atom near the clean slab's middle, which is only 6 Å under its outermost atoms, moved by their initial-state shifts to the mean of that element's atoms there.", "binding_energy_eV": {"Si 2p3/2": {"r²SCAN": 105.31, "HSE06": 105.43, "PBEsol": 105.36}, "Ge 3d5/2": {"r²SCAN": 34.98, "HSE06": 35.11, "PBEsol": 34.96}}, "standard_deviation_of_those_atoms'_levels_in_r²SCAN_eV": {"Si": 0.14, "Ge": 0.1}, "electronic_permittivity_in_the_slab's_middle_in_r²SCAN": 12.4, "change_of_the_vacuum_level_from_the_clean_face's_in_r²SCAN_eV": 0.11}, "lines": [{"line": "Ru 3d5/2", "atom": "Ru1", "which_is": "Ru in O3Ru, bonded to 3 O, and to Ge of the surface", "atoms_like_it_with_itself": 1, "bond_lengths_ang": {"O": [1.63, 1.95, 2.22], "surface Ge": [2.43]}, "height_over_the_clean_face's_outermost_heavy_atom_ang": -0.5, "doubt": "Its energy was slow to settle, probably as electrons drifted into a level that the hole pulls down. So every functional's value may include some or all of that transfer, and a measured line may be split, or lie higher. ", "binding_energy_eV": {"r²SCAN": 287.33, "HSE06": 287.63, "PBEsol": 286.93}, "shifts": [{"from": "free RuO4's Ru bonded to 4 O", "eV": {"r²SCAN": -8.32, "HSE06": -8.58, "PBEsol": -7.91}, "initial-state_part_in_r²SCAN_eV": -5.25, "final-state_part_in_r²SCAN_eV": -3.07}], "in_r²SCAN": {"bader_charge_without_and_with_the_hole_e": [1.08, 0.82], "species'_gain_of_bader_electrons_with_the_hole": 0.86, "correction_for_the_hole's_images_already_included_eV": 2.39}}, {"line": "O 1s", "atom": "O2", "which_is": "O in O3Ru, bonded to Ru, and to 2 Si of the surface", "atoms_like_it_with_itself": 1, "bond_lengths_ang": {"Ru": [2.22], "surface Si": [1.69, 1.69]}, "height_over_the_clean_face's_outermost_heavy_atom_ang": -2.0, "binding_energy_eV": {"r²SCAN": 537.96, "HSE06": 537.94, "PBEsol": 537.91}, "shifts": [{"from": "free RuO4's O bonded to Ru", "eV": {"r²SCAN": -1.36, "HSE06": -1.44, "PBEsol": -1.51}, "initial-state_part_in_r²SCAN_eV": 0.07, "final-state_part_in_r²SCAN_eV": -1.43}], "in_r²SCAN": {"bader_charge_without_and_with_the_hole_e": [-1.59, -0.98], "species'_gain_of_bader_electrons_with_the_hole": 0.35, "correction_for_the_hole's_images_already_included_eV": 2.41}}, {"line": "O 1s", "atom": "O3", "which_is": "O, bonded to Si and Ge of the surface", "atoms_like_it_with_itself": 1, "bond_lengths_ang": {"surface Si": [1.62], "surface Ge": [1.8]}, "height_over_the_clean_face's_outermost_heavy_atom_ang": -1.4, "binding_energy_eV": {"r²SCAN": 536.58, "HSE06": 536.55, "PBEsol": 536.55}, "shifts": [{"from": "free RuO4's O bonded to Ru", "eV": {"r²SCAN": -2.74, "HSE06": -2.83, "PBEsol": -2.87}, "initial-state_part_in_r²SCAN_eV": -1.25, "final-state_part_in_r²SCAN_eV": -1.49}], "in_r²SCAN": {"bader_charge_without_and_with_the_hole_e": [-1.46, -0.88], "species'_gain_of_bader_electrons_with_the_hole": 0.41, "correction_for_the_hole's_images_already_included_eV": 2.42}}, {"line": "O 1s", "atom": "O4", "which_is": "O in O3Ru, bonded to Ru, and to Si of the surface", "atoms_like_it_with_itself": 1, "bond_lengths_ang": {"Ru": [1.95], "surface Si": [1.61]}, "height_over_the_clean_face's_outermost_heavy_atom_ang": -0.7, "binding_energy_eV": {"r²SCAN": 536.19, "HSE06": 536.14, "PBEsol": 536.28}, "shifts": [{"from": "free RuO4's O bonded to Ru", "eV": {"r²SCAN": -3.13, "HSE06": -3.24, "PBEsol": -3.14}, "initial-state_part_in_r²SCAN_eV": -1.5, "final-state_part_in_r²SCAN_eV": -1.63}], "in_r²SCAN": {"bader_charge_without_and_with_the_hole_e": [-1.29, -0.81], "species'_gain_of_bader_electrons_with_the_hole": 0.44, "correction_for_the_hole's_images_already_included_eV": 2.5}}, {"line": "O 1s", "atom": "O5", "which_is": "O in O3Ru, bonded to Ru", "atoms_like_it_with_itself": 1, "bond_lengths_ang": {"Ru": [1.63]}, "height_over_the_clean_face's_outermost_heavy_atom_ang": 0.8, "doubt": "Its energy was slow to settle, probably as electrons drifted into a level that the hole pulls down. So every functional's value may include some or all of that transfer, and a measured line may be split, or lie higher. ", "binding_energy_eV": {"r²SCAN": 536.11, "HSE06": 536.09, "PBEsol": 536.24}, "shifts": [{"from": "free RuO4's O bonded to Ru", "eV": {"r²SCAN": -3.2, "HSE06": -3.29, "PBEsol": -3.18}, "initial-state_part_in_r²SCAN_eV": -0.4, "final-state_part_in_r²SCAN_eV": -2.8}], "in_r²SCAN": {"bader_charge_without_and_with_the_hole_e": [-0.57, -0.41], "species'_gain_of_bader_electrons_with_the_hole": 0.69, "correction_for_the_hole's_images_already_included_eV": 2.47}}, {"line": "Si 2p3/2", "atom": "Si6", "which_is": "surface Si bonded to Cl and Si, and to 2 O of the species", "atoms_like_it_with_itself": 1, "bond_lengths_ang": {"Cl": [2.01], "Si": [2.28], "species O": [1.61, 1.69]}, "height_over_the_clean_face's_outermost_heavy_atom_ang": -1.6, "binding_energy_eV": {"r²SCAN": 107.25, "HSE06": 107.31, "PBEsol": 107.07}, "shifts": [{"from": "the substrate's own line", "eV": {"r²SCAN": 1.94, "HSE06": 1.88, "PBEsol": 1.7}, "initial-state_part_in_r²SCAN_eV": 0.89, "final-state_part_in_r²SCAN_eV": 1.05}], "in_r²SCAN": {"bader_charge_without_and_with_the_hole_e": [2.08, 1.79], "correction_for_the_hole's_images_already_included_eV": 2.44}}, {"line": "Ge 3d5/2", "atom": "Ge7", "which_is": "surface Ge bonded to Cl and 2 Si, and to O of the species", "atoms_like_it_with_itself": 1, "bond_lengths_ang": {"Cl": [2.14], "Si": [2.36, 2.37], "species O": [1.8]}, "height_over_the_clean_face's_outermost_heavy_atom_ang": -2.1, "binding_energy_eV": {"r²SCAN": 36.18, "HSE06": 36.32, "PBEsol": 36.05}, "shifts": [{"from": "the substrate's own line", "eV": {"r²SCAN": 1.2, "HSE06": 1.21, "PBEsol": 1.09}, "initial-state_part_in_r²SCAN_eV": 0.68, "final-state_part_in_r²SCAN_eV": 0.52}], "in_r²SCAN": {"bader_charge_without_and_with_the_hole_e": [0.77, 0.48], "correction_for_the_hole's_images_already_included_eV": 2.39}}, {"line": "Si 2p3/2", "atom": "Si8", "which_is": "surface Si bonded to 3 Ge, and to O of the species", "atoms_like_it_with_itself": 1, "bond_lengths_ang": {"Ge": [2.36, 2.38, 2.4], "species O": [1.69]}, "height_over_the_clean_face's_outermost_heavy_atom_ang": -3.3, "binding_energy_eV": {"r²SCAN": 106.32, "HSE06": 106.45, "PBEsol": 106.26}, "shifts": [{"from": "the substrate's own line", "eV": {"r²SCAN": 1.01, "HSE06": 1.01, "PBEsol": 0.9}, "initial-state_part_in_r²SCAN_eV": 0.76, "final-state_part_in_r²SCAN_eV": 0.25}], "in_r²SCAN": {"bader_charge_without_and_with_the_hole_e": [1.09, 0.34], "correction_for_the_hole's_images_already_included_eV": 2.34}}, {"line": "Si 2p3/2", "atom": "Si9", "which_is": "surface Si bonded to Cl and 2 Ge, and to O of the species", "atoms_like_it_with_itself": 1, "bond_lengths_ang": {"Cl": [2.03], "Ge": [2.37, 2.37], "species O": [1.62]}, "height_over_the_clean_face's_outermost_heavy_atom_ang": -2.0, "binding_energy_eV": {"r²SCAN": 106.63, "HSE06": 106.72, "PBEsol": 106.51}, "shifts": [{"from": "the substrate's own line", "eV": {"r²SCAN": 1.32, "HSE06": 1.28, "PBEsol": 1.15}, "initial-state_part_in_r²SCAN_eV": 0.71, "final-state_part_in_r²SCAN_eV": 0.61}], "in_r²SCAN": {"bader_charge_without_and_with_the_hole_e": [1.9, 1.22], "correction_for_the_hole's_images_already_included_eV": 2.39}}], "agreement_of_the_functionals": {"shifts_whose_sign_they_agree_on": 9, "shifts_whose_sign_they_disagree_on": 0, "their_mean_span": "0.20 eV, or 7% of the shifts' mean size"}, "clean_face's_top_atoms'_binding_energies_in_r²SCAN_eV": ["Si bonded to Cl and 3 Ge, 2.0 Å deep: 106.12", "Ge bonded to Cl, 2 Ge and Si, 2.0 Å deep: 35.53", "Si bonded to Cl, Si and 2 Ge, 2.1 Å deep: 106.08", "Ge bonded to Cl, 2 Si and Ge, 2.1 Å deep: 35.53", "Ge bonded to Cl and 3 Si, 2.1 Å deep: 35.52", "Si bonded to Cl, 2 Si and Ge, 2.1 Å deep: 106.07"], "structure": {"about": "In Å, with z along the outward normal. The atoms with lines are numbered, and the rest of the species and the slab's nearest atoms follow.", "cell_ang": [[11.067, 0.0, 0.0], [0.0, 11.067, 0.0], [0.0, 0.0, 22.0]], "atoms": ["Ru1 0.00 0.00 0.00", "O2 -1.19 1.17 -1.47", "O3 -2.14 -2.30 -0.92", "O4 0.83 1.76 -0.14", "O5 -0.34 -0.95 1.29", "Si6 -0.22 2.50 -1.11", "Ge7 -3.34 -1.13 -1.55", "Si8 -2.07 0.48 -2.74", "Si9 -1.03 -3.37 -1.45", "Cl -1.27 3.87 -0.08", "Cl -0.04 -4.07 0.17", "Cl -3.98 -0.20 0.27", "Si 0.77 3.42 -2.94", "Si -4.94 -2.32 -2.82", "Ge -2.18 -5.00 -2.73", "Ge 0.57 -2.33 -2.86", "Ge -0.73 -0.81 -4.23", "Ge -3.46 1.93 -4.05", "Ge 1.75 -0.76 -1.49", "Cl 2.25 4.62 0.50", "Ge 2.62 4.18 -1.59"]}, "run_times": ["the ground state of a slab in VASP, in PBEsol and then r²SCAN, with its answer to a field (85 atoms): 794 s on 16 vCPUs (AMD EPYC).", "the ground state of a slab in VASP, in PBEsol and then r²SCAN and then HSE06 (85 atoms): 1,106 s on 16 vCPUs (AMD EPYC).", "a core hole of a slab in VASP, in PBEsol and then r²SCAN, 9 runs (85 atoms): 324 to 1,011 s each on 16 vCPUs (AMD EPYC, Intel Xeon).", "a core hole of a slab in VASP, in PBEsol and then r²SCAN and then HSE06, 9 runs (85 atoms): 843 to 2,176 s each on 16 vCPUs (AMD EPYC, Intel Xeon)."]}